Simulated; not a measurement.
{"formula": "Ba5Sb8S17", "space_group": "C2/c", "property": "orbital make-up of the electronic states", "method": {"name": "r²SCAN+rVV10, with Löwdin's projections of the states", "program": "our DFT code", "known_error": "In our tests on 61 crystals, our DFT code and VASP agreed within 0.05 eV on a centre and 1 point on a share nine times in ten, but another choice of orbitals often changes a share by 10 to 60% of itself, and typically moves a centre by 0.1 eV, or by 0.3 for an early metal's d and 0.7 for a metal's p."}, "notes": ["Our DFT code projects the states on free atoms' orbitals, made orthogonal by Löwdin's method, and our own script averages over energy, so counts and shares are approximate.", "A shell's centre is the mean energy of the middle 80% of its filled states, over all its element's atoms, and its marks are the means around their 10% and 90% points. Its count includes its share of the bonds, so a formally empty shell has one too.", "Energies are from the valence-band top, and states are counted down to −17 eV. A shell may have gaps between its marks, so its centre is a mean and needn't be a level. Weight in a distant band can pull a mark far out, and the centre too.", "The shares of the highest filled and the lowest empty state are means over any states that are degenerate with them. Those within 0.3 eV can differ, since a flatter band nearby can outweigh that state.", "The rest of the states lies in shells that aren't named, such as most elements' outer s, or in no orbital, as between the atoms. Most metals' empty p shells aren't projected on, so their neighbours' counts and shares take in part of that weight.", "The empty d shell of Ba is projected on for the shares, and not for the counts.", "The d shell of Ba is wide enough to take in part of the neighbours' states, so its weight in the filled states can be too high.", "These states are calculated without spin–orbit coupling, which would split Ba 5p and Sb 5p.", "The remaining notes are on the crystal's structure and ground state.", "The gap in r²SCAN+rVV10 is typically 20 to 30% too narrow, by our tests."], "structure": {"cell": {"a": 14.022, "b": 12.102, "c": 20.166, "beta": 104.75}, "sites": [["Ba", "4e", 0, 0.2088, 0.25], ["Ba", "8f", 0.2241, 0.3669, 0.8093], ["Ba", "8f", 0.2238, 0.0778, 0.935], ["Sb", "8f", 0.0104, 0.4689, 0.9058], ["Sb", "8f", 0.019, 0.1906, 0.0364], ["Sb", "8f", 0.0503, 0.1266, 0.672], ["Sb", "8f", 0.2253, 0.3184, 0.4162], ["S", "4e", 0, 0.73, 0.25], ["S", "8f", 0.0985, 0.4145, 0.5019], ["S", "8f", 0.1133, 0.421, 0.3258], ["S", "8f", 0.1131, 0.3051, 0.1307], ["S", "8f", 0.1177, 0.1491, 0.4003], ["S", "8f", 0.1227, 0.0224, 0.0648], ["S", "8f", 0.1302, 0.3132, 0.9366], ["S", "8f", 0.1446, 0.0162, 0.7649], ["S", "8f", 0.1745, 0.2679, 0.6586]], "relaxed_in": "r²SCAN+rVV10", "starting_structure": "a calculated one from the Open Quantum Materials Database"}, "values": {"filled_shells": {"Ba 5p": {"electrons_per_atom": 6.0, "centre_eV": -12.14, "lower_mark_eV": -13.0, "upper_mark_eV": -11.3}, "Sb 5s": {"electrons_per_atom": 1.8, "centre_eV": -8.13, "lower_mark_eV": -13.4, "upper_mark_eV": -1.2}, "Sb 5p": {"electrons_per_atom": 2.4, "centre_eV": null, "lower_mark_eV": null, "upper_mark_eV": -1.4}, "S 3p": {"electrons_per_atom": 4.9, "centre_eV": -2.11, "lower_mark_eV": -5.1, "upper_mark_eV": -0.6}}, "shares_within_0.3_eV_of_the_valence_band_top_percent": {"S 3p": 73, "Sb 5s": 12, "Sb 5p": 10, "Ba 5d": 2, "the rest": 3}, "shares_within_0.3_eV_of_the_conduction_band_bottom_percent": {"Sb 5p": 54, "S 3p": 20, "Ba 5d": 8, "Sb 5s": 3, "the rest": 15}, "shares_of_the_highest_filled_state_percent": {"S 3p": 71, "Sb 5s": 14, "Sb 5p": 10, "Ba 5d": 2, "the rest": 3}, "shares_of_the_lowest_empty_state_percent": {"Sb 5p": 59, "S 3p": 18, "Ba 5d": 9, "Sb 5s": 1, "the rest": 13}}, "ground_state": {"method": "r²SCAN+rVV10", "program": "our DFT code", "energy_above_hull_meV_per_atom": 30, "magnetic_order": "none"}, "notes_on_the_results": {"notes": ["Part of Sb 5p lies far down, among the s bands, which pull its lower mark down to −12.0 eV, and can pull its centre too, which comes out at −4.19 eV, so neither is given as a value.", "The highest energy at which Ba 5p holds most of the states is −11.53 eV, with no empty range between that and the next filled states."]}, "run_times": {"this_property": ["Our DFT code, r²SCAN+rVV10 single point with density of states, 2 runs (60 atoms, 3×3×3 k-mesh, 108-point k-mesh for the density of states): 9.0 to 12 min each on 16 vCPUs (Intel Xeon).", "Of these, the runs added for the analysis of the shells (methods run: r²SCAN+rVV10) used 2.4 vCPU-hours.", "Of these, the runs added for the analysis of the band edges (methods run: r²SCAN+rVV10) used 3.3 vCPU-hours.", "A calculation may also rest on runs that weren't added for it."]}}